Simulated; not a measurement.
{"formula": "YAl3(BO3)4", "space_group": "R32", "property": "band gap under pressure", "method": {"name": "r²SCAN, from cells of slightly less and more volume with the shape and atoms relaxed, at 0 K", "program": "dft", "known_error": "In our tests of r²SCAN on nine mostly stiff crystals without moments, the gap's dE/d ln V was on average 1.0 eV from the measured one and its dE/dP 7 meV per GPa, though a soft crystal's error per GPa can be many times that."}, "notes": ["The remaining notes are on the crystal's structure and ground state.", "The gap in r²SCAN is typically 20 to 30% too narrow, by our tests."], "values": {"gap_slope_with_pressure_meV_per_GPa": 15.2, "gap_slope_with_log_volume_eV": -2.98, "least_direct_gap_slope_with_log_volume_eV": -2.91, "hydrostatic_bulk_modulus_GPa": 196}, "structure": {"cell": {"a": 9.286, "c": 7.225}, "sites": [["Y", "3a", 0, 0, 0], ["Al", "9d", 0.4442, 0, 0], ["B", "3b", 0, 0, 0.5], ["B", "9e", 0.557, 0, 0.5], ["O", "9e", 0.1488, 0, 0.5], ["O", "9e", 0.4087, 0, 0.5], ["O", "18f", 0.0331, 0.816, 0.1881]], "relaxed_in": "r²SCAN", "starting_structure": "a calculated one from the Materials Project"}, "ground_state": {"method": "r²SCAN", "program": "dft", "energy_above_hull_meV_per_atom": 0, "band_gap_eV": 6.1, "magnetic_order": "none"}, "notes_on_the_results": {"notes": ["With 2% less and more volume (steps of 0.02 in ln V), and the shape and atoms relaxed, the pressure changes by +4.07 and −3.76 GPa, which is a bulk modulus of 196 GPa. Each 1% of volume changes a by 0.23% and c by 0.55%.", "The r²SCAN gap changes by +57 meV when squeezed and by −62 meV when stretched, so dE/d ln V is −2.98 eV and dE/dP is 15.2 meV per GPa.", "The least direct gap changes by +55 meV when squeezed and by −61 meV when stretched, so its dE/d ln V is −2.91 eV and its dE/dP is 14.9 meV per GPa."]}, "run_times": {"this_property": ["r²SCAN relaxation in a fixed cell, 5 runs (20 atoms, 208 k-points): from 9 s (2 steps) to 20 s (5 steps) on 16 vCPUs (AMD EPYC), summing to 67 s.", "r²SCAN single point with band energies, 3 runs (20 atoms, 4×4×4 k-mesh, bands at 34 k-points): 13 to 16 s each on 4 vCPUs (AMD EPYC), summing to 44 s.", "Together these used 21 vCPU-minutes."]}}